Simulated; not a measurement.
{"formula": "NaB3O5", "space_group": "P2_1/c", "property": "relaxed structure and ground state", "method": {"name": "revPBE+D3", "program": "dft", "in_general": "The crystal is relaxed with density functional theory in a plane-wave PAW code, using revPBE+D3, with spin. That is revPBE, a GGA functional, with the D3(BJ) correction for dispersion forces. DFT starts from a learned potential's guess (PET-MAD or PET-OMat) where that lies near the starting structure, and from the starting structure too where the guess goes far. A few collinear magnetic orders are tried wherever a moment survives, and the relaxation keeps the starting symmetry unless such an order lowers it. All this is at 0 K, for perfectly ordered crystals, without zero-point energy, spin–orbit coupling or a Hubbard U."}, "structure": {"cell": {"a": 8.98, "b": 11.13, "c": 12.204, "beta": 89.5}, "sites": [["Na", "4e", 0.0617, 0.1599, 0.2133], ["Na", "4e", 0.3898, 0.0947, 0.0787], ["Na", "4e", 0.4032, 0.6313, 0.0615], ["B", "4e", 0.0147, 0.2181, 0.9173], ["B", "4e", 0.1458, 0.5983, 0.4649], ["B", "4e", 0.2046, 0.6188, 0.6639], ["B", "4e", 0.2474, 0.1577, 0.4626], ["B", "4e", 0.2763, 0.1178, 0.6733], ["B", "4e", 0.2878, 0.5394, 0.845], ["B", "4e", 0.3241, 0.5405, 0.3094], ["B", "4e", 0.3602, 0.1698, 0.8558], ["B", "4e", 0.3603, 0.741, 0.7863], ["O", "4e", 0.0164, 0.6686, 0.4794], ["O", "4e", 0.0571, 0.6761, 0.6741], ["O", "4e", 0.1124, 0.1891, 0.403], ["O", "4e", 0.1748, 0.5681, 0.3583], ["O", "4e", 0.2216, 0.5187, 0.7455], ["O", "4e", 0.221, 0.1646, 0.58], ["O", "4e", 0.2302, 0.5669, 0.5535], ["O", "4e", 0.301, 0.5015, 0.1943], ["O", "4e", 0.3058, 0.0386, 0.4299], ["O", "4e", 0.3039, 0.2044, 0.7548], ["O", "4e", 0.3167, 0.7149, 0.6821], ["O", "4e", 0.3498, 0.6538, 0.8683], ["O", "4e", 0.37, 0.2492, 0.44], ["O", "4e", 0.4016, 0.0526, 0.8743], ["O", "4e", 0.418, 0.6489, 0.3131]], "relaxed_in": "revPBE+D3", "starting_structure": "a measured one from the Crystallography Open Database", "before_relaxation": {"space_group": "P2_1/c", "cell": {"a": 8.99, "b": 11.033, "c": 12.107, "beta": 90.5}, "sites": [["Na", "4e", 0.0594, 0.161, 0.2141], ["Na", "4e", 0.3858, 0.0949, 0.0805], ["Na", "4e", 0.3992, 0.63, 0.0638], ["B", "4e", 0.0154, 0.2197, 0.9165], ["B", "4e", 0.1452, 0.6018, 0.4649], ["B", "4e", 0.2049, 0.6195, 0.6643], ["B", "4e", 0.2488, 0.1577, 0.4641], ["B", "4e", 0.2773, 0.1189, 0.6741], ["B", "4e", 0.286, 0.5403, 0.8471], ["B", "4e", 0.3214, 0.5399, 0.3115], ["B", "4e", 0.3603, 0.1726, 0.8572], ["B", "4e", 0.3601, 0.7412, 0.7882], ["O", "4e", 0.0177, 0.6729, 0.4795], ["O", "4e", 0.0598, 0.6797, 0.6742], ["O", "4e", 0.1157, 0.1913, 0.4008], ["O", "4e", 0.1735, 0.5718, 0.3593], ["O", "4e", 0.221, 0.5198, 0.7472], ["O", "4e", 0.2231, 0.1664, 0.5803], ["O", "4e", 0.2273, 0.5677, 0.5546], ["O", "4e", 0.2973, 0.5009, 0.1969], ["O", "4e", 0.3031, 0.0365, 0.4326], ["O", "4e", 0.3084, 0.2056, 0.7545], ["O", "4e", 0.3193, 0.7147, 0.6837], ["O", "4e", 0.3477, 0.6555, 0.8709], ["O", "4e", 0.3723, 0.2457, 0.4408], ["O", "4e", 0.3953, 0.0541, 0.8796], ["O", "4e", 0.4169, 0.6472, 0.3163]]}}, "values": {"volume_Å3_per_atom": 11.29, "density_g_per_cm3": 2.21, "formation_energy_eV_per_atom": -2.311, "band_gap_eV": 5.61, "least_direct_gap_eV": 5.61, "magnetic_order": "none"}, "measured": ["The calculation began from the structure of COD 2107353 (Krogh-Moe, Acta Crystallographica Section B, 1972)."], "notes_on_the_results": {"notes": ["Relaxed NaB₃O₅: space group P2_1/c, 108 atoms in the primitive cell, 11.29 Å³ per atom, 2.21 g/cm³", "Neighbours: Na1 has 7 O at 2.39 to 2.91 Å. Na2 and Na3 have 6 O at 2.26 to 2.82 Å [1 more O at 3.08 Å]. B1, B2, B5, B6, B8 and B9 have 3 O at 1.35 to 1.42 Å. B3, B4 and B7 have 4 O at 1.45 to 1.52 Å. O1, O2, O3, O4, O7, O8, O11, O12 and O15 have 2 B at 1.37 to 1.49 Å (119 to 131° apart) and 1 Na at 2.26 to 2.52 Å. O5 has 2 B at 1.38 and 1.50 Å (121° apart) and 2 Na at 2.49 and 2.82 Å. O6 and O10 have 2 B at 1.35 to 1.45 Å (120 to 139° apart) and 1 Na at 2.70 to 2.91 Å. O9 and O14 have 2 B at 1.36 to 1.48 Å (117 to 137° apart) and 2 Na at 2.54 to 2.81 Å. O13 has 2 B at 1.37 and 1.52 Å (122° apart) and 2 Na at 2.42 and 2.43 Å. The shortest Na–B distance is 2.86 Å and Na–Na 3.44 Å.", "Formation energy: −2.311 eV per atom, from bcc Na (space group Im-3m), α-rhombohedral B (space group R-3m) and O₂ molecules.", "Magnetism: no moments survive from a start with parallel spins.", "Band gap (revPBE+D3): 5.61 eV, direct, at Γ."]}, "run_times": {"this_calculation": ["The learned potential PET-MAD, first guess at the structure, which DFT may not use (108 atoms): 37 s on 4 vCPUs (Intel Xeon).", "revPBE+D3 single point, 2 runs (108 atoms): 57 s (12 k-points, spin-polarised) and 1.8 min (36 k-points) on 16 vCPUs.", "revPBE+D3 relaxation (108 atoms, 12 k-points, 9 steps): 87 s on 16 vCPUs (AMD EPYC).", "revPBE+D3 single point with band energies, 2 runs (108 atoms, 12 k-points): 14 s (bands at 5 k-points) and 61 s (bands at 56 k-points) on 16 vCPUs (AMD EPYC).", "s-dftd3, D3 dispersion energies at several volumes (108 atoms): 1 s on 4 vCPUs (AMD EPYC).", "Together these used 89 vCPU-minutes."]}}